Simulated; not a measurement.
{"formula": "Ba4NpN5", "space_group": "I4", "property": "relaxed structure and formation energy", "method": {"name": "r²SCAN", "program": "dft", "known_error": "On compounds of Pa to Cm in our tests, with or without rVV10, it missed over 50 measured formation enthalpies by 0.07 to 0.08 eV per atom and 147 volumes by 2.2% on average."}, "notes": ["A learned potential took the relaxation's first steps, and DFT finished it. No distortion of lower symmetry was looked for, except any that an order of spins or orbitals brings, so the crystal may be unstable against one.", "The values with spin–orbit coupling rest on a further run, with no atom moved. All the others leave it out. With Pa to Cm we haven't tested the coupling's effect on the formation energy against measurement, and it can differ much between functionals and between programs.", "The hull is built from a list of measured and predicted phases of these elements, in the same method. Most of those were relaxed by a learned potential and then loosely by DFT, which in a few left the potential's cell as it was.", "In our tests the cohesive energies of Th to Cm missed by up to 1 eV per atom.", "A label such as N1 counts that element's sites, in the structure's order.", "The formation energy is relative to bcc Ba, α-Np and N₂ molecules.", "Our list of phases has no other structure of this formula, so none was compared.", "Neptunium has no stable isotope, so this crystal is radioactive.", "With spin–orbit coupling a gap in r²SCAN is usually too narrow, so it needn't be nearer the real one than the gap without."], "caution": "Some of these results are doubtful; see the notes after them.", "structure": {"cell": {"a": 8.55, "c": 5.59}, "sites": [["Ba", "8c", 0.1035, 0.2949, 0], ["Np", "2a", 0, 0, 0.4851], ["N", "2a", 0, 0, 0.0971], ["N", "8c", 0.079, 0.2277, 0.5024]], "relaxed_in": "r²SCAN", "before_relaxation": {"source": "a calculated one from the Alexandria database", "space_group": "I4", "cell": {"a": 8.673, "c": 5.639}, "sites": [["Ba", "8c", 0.1073, 0.2938, 0], ["Np", "2a", 0, 0, 0.4833], ["N", "2a", 0, 0, 0.1032], ["N", "8c", 0.077, 0.2278, 0.5033]]}}, "values": {"formation_energy_eV_per_atom": -0.945, "energy_above_hull_meV_per_atom": 0, "cohesive_energy_eV_per_atom": 4.59, "band_gap_eV": 0.55, "gap_is_direct": false, "least_direct_gap_eV": 0.69, "density_g_per_cm3": 6.96, "volume_Å3_per_atom": 20.43, "magnetic_order": "none", "formation_energy_with_spin_orbit_eV_per_atom": -0.971, "band_gap_with_spin_orbit_eV": 0.42, "least_direct_gap_with_spin_orbit_eV": 0.55, "dimensions_of_bonding": 3, "is_polar": true, "nearest_neighbours_Å": {"Np–N": 2.06, "Ba–N": 2.72}, "neighbours": {"Ba": "6 N (5 at 2.72 to 2.87 and 1 at 3.39 Å)", "Np": "5 N (4 at 2.06 and 1 at 2.17 Å) [NpN₅ square pyramid]", "N1": "1 Np at 2.17 Å and 4 Ba at 2.73 Å", "N2": "1 Np at 2.06 Å and 5 Ba (4 at 2.72 to 2.87 and 1 at 3.39 Å)"}, "shortest_distances_of_other_pairs_Å": {"Ba–Ba": 3.78, "Ba–Np": 3.81}, "lowest_mixture_of_other_formulas": [{"formula": "Ba4NpN4", "space_group": "P-1", "share_of_atoms": 0.6, "formation_energy_eV_per_atom": -0.969, "structure_is_by_analogy": true}, {"formula": "BaN2", "space_group": "C2/c", "share_of_atoms": 0.2, "formation_energy_eV_per_atom": -0.68, "structure_is_from": "the Materials Project"}, {"formula": "Ba2NpN3", "space_group": "Cmcm", "share_of_atoms": 0.2, "formation_energy_eV_per_atom": -1.136, "structure_is_by_analogy": true}], "energy_above_that_mixture_meV_per_atom": 0}, "notes_on_the_results": {"notes": ["With a gap as narrow as this crystal's, r²SCAN can put the wrong valley lowest, as it does in Ge.", "Through its 6 N, Ba shares edges with 9 Ba and 2 Np, and corners with 5 Ba (Ba–N–Ba 153 to 157°) and 2 Np. Through its 5 N, Np shares edges with 8 Ba, and corners with 8 Ba.", "The relaxed crystal is itself among the listed phases, one from Alexandria.", "No moments survive from a start with parallel spins.", "The band gap is indirect, from the zone-boundary point k = (0.5, 0.5, 0) to a point near k = (1, 0, 0.16). The least direct gap lies at the zone-boundary point k = (0.5, 0.5, 0). Here k is in the reciprocal axes of the conventional cell.", "Spin–orbit coupling changes the gap by at most a third, and on average narrows the direct gaps by under a third of the least one, so the bands are taken not to be inverted by it.", "At its size, the gap in r²SCAN is typically 20 to 40% too narrow, by our tests, and can be under half the real one."]}, "run_times": {"relaxation_and_ground_state": ["The learned potential PET-OMat, first guess at the structure, which DFT may not use (10 atoms): 9 s on 4 vCPUs (Intel Xeon).", "r²SCAN single point, 4 runs (10 atoms): from 9 s (81 k-points) to 20 s (45 k-points, spin-polarised) on 4 vCPUs (AMD EPYC), summing to 60 s.", "r²SCAN single point (10 atoms, 45 k-points, spin-polarised): 18 s on 16 vCPUs (AMD EPYC).", "r²SCAN relaxation (10 atoms, 96 k-points, 8 steps): 2.1 min on 4 vCPUs (Intel Xeon).", "r²SCAN single point with band energies (10 atoms, 108 k-points, bands at 108 k-points): 9 s on 16 vCPUs (AMD EPYC).", "r²SCAN single point with band energies (10 atoms, 108 k-points, bands at 15 k-points): 12 s on 4 vCPUs (AMD EPYC).", "r²SCAN+SOC single point with band energies, 2 runs (10 atoms, 81 k-points): 33 s (bands at 11 k-points) and 2.2 min (with a search for the band edges over many further k-points) on 16 vCPUs (Intel Xeon).", "Together these used 65 vCPU-minutes."]}}